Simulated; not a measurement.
{"formula": "ThCo2SiC", "space_group": "Cmcm", "property": "orbital make-up of the electronic states", "method": {"name": "r²SCAN, with Löwdin's projections of the states", "program": "our DFT code", "known_error": "In our tests on 61 crystals, our DFT code and VASP agreed within 0.05 eV on a centre and 1 point on a share nine times in ten, but another choice of orbitals often changes a share by 10 to 60% of itself, and typically moves a centre by 0.1 eV, or by 0.3 for an early metal's d and 0.7 for a metal's p."}, "notes": ["Our DFT code projects the states on free atoms' orbitals, made orthogonal by Löwdin's method, and our own script averages over energy, so counts and shares are approximate.", "A shell's centre is the mean energy of the middle 80% of its filled states, over all its element's atoms, and its marks are the means around their 10% and 90% points. Its count includes its share of the bonds, so a formally empty shell has one too.", "Energies are from the Fermi level, and states are counted down to −12 eV, or −17 for Th 6d, Si 3p and C 2p. A shell may have gaps between its marks, so its centre is a mean and needn't be a level. Weight in a distant band can pull a mark far out, and the centre too.", "Densities of states are of both spins, and are converged to about 5%, except beside narrow peaks and in dips. Those at the Fermi level are averaged over about 0.1 eV, so beside a steep edge they take in its tail.", "The rest of the states lies in shells that aren't named, such as most elements' outer s, or in no orbital, as between the atoms. Most metals' empty p shells aren't projected on, so their neighbours' counts and shares take in part of that weight.", "The d shell of Th is wide enough to take in part of the neighbours' states, so its weight in the filled states and at the Fermi level can be too high.", "The f shell of Th is empty in the free atom, so its count is mixed in from other states, and its weight in the filled states and at the Fermi level depends much on the projection.", "These states are calculated without spin–orbit coupling, which would split Th 5f and Th 6d.", "The remaining notes are on the crystal's structure and ground state.", "r²SCAN puts the magnetic metals Cr, Fe and Co too low in energy beside many of their compounds, so one that has been made can seem unstable, most of all where that element is among its competing phases.", "r²SCAN can give a metal moments that are too large, or that the real one lacks, and can choose the wrong order."], "values": {"filled_shells": {"Th 6d": {"electrons_per_atom": 2.8, "centre_eV": null, "lower_mark_eV": null, "upper_mark_eV": -0.8}, "Th 5f": {"electrons_per_atom": 0.6, "centre_eV": -2.45, "lower_mark_eV": -6.7, "upper_mark_eV": -0.4}, "Co 3d": {"electrons_per_atom": 7.8, "centre_eV": -2.41, "lower_mark_eV": -4.5, "upper_mark_eV": -0.9}, "Si 3p": {"electrons_per_atom": 2.9, "centre_eV": -3.65, "lower_mark_eV": -5.7, "upper_mark_eV": -1.4}, "C 2p": {"electrons_per_atom": 3.1, "centre_eV": -3.98, "lower_mark_eV": -5.6, "upper_mark_eV": -1.4}}, "states_at_the_fermi_level_per_eV_per_atom": 0.55, "mean_states_per_eV_per_atom_in_ranges_from_the_fermi_level": {"−1.5 to 0 eV": 0.76, "−0.3 to 0 eV": 0.45, "0 to 0.3 eV": 0.62, "0 to 1.5 eV": 0.71}, "shares_at_the_fermi_level_percent": {"Co 3d": 52, "Th 6d": 15, "C 2p": 12, "Th 5f": 9, "Si 3p": 7, "the rest": 6}, "states_at_the_fermi_level_per_eV_per_atom_of_its_element": {"Th 6d": 0.42, "Th 5f": 0.24, "Co 3d": 0.71, "Si 3p": 0.18, "C 2p": 0.33}}, "structure": {"cell": {"a": 3.869, "b": 10.764, "c": 6.741}, "sites": [["Th", "4c", 0, 0.4419, 0.25], ["Co", "8f", 0, 0.1644, 0.0573], ["Si", "4c", 0, 0.7229, 0.25], ["C", "4a", 0, 0, 0]], "relaxed_in": "r²SCAN", "starting_structure": "a calculated one from the Alexandria database"}, "ground_state": {"method": "r²SCAN", "program": "our DFT code", "energy_above_hull_meV_per_atom": 43, "magnetic_order": "antiferromagnetic"}, "notes_on_the_results": {"notes": ["Part of Th 6d lies far down, among the s bands, which pull its lower mark down to −9.8 eV, and can pull its centre too, which comes out at −3.79 eV, so neither is given as a value.", "Within 1.5 eV of the Fermi level the density of states, per eV and atom and averaged over about 0.1 eV, is highest (1.37) at the lower end of that range. Within 1.5 eV of the Fermi level it is lowest (0.42) at −0.20 eV."]}, "run_times": {"this_property": ["Our DFT code, r²SCAN single point with density of states (20 atoms, 216 k-points, 1,020-point k-mesh for the density of states, spin-polarised): 1.9 min on 16 vCPUs (Intel Xeon)."]}}